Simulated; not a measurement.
{"film": "amorphous In–Ga–Zn oxide (In:Ga:Zn = 1:1:4)", "defect": "one N in place of an O", "series": "N atoms in place of O in amorphous In–Ga–Zn oxide (In:Ga:Zn = 1:1:4), from site to site", "method": "Plane-wave PAW DFT in our DFT code, at the one k-point (¼, ¼, ¼) and at the film's own fixed lattice. r²SCAN found the structures, with the middle of a smooth cutoff at 330 eV in the searches and then at 540 eV. HSE06, DD-PBE0 and HISS are single points at those structures, at 510 eV. DD-PBE0 has 1/ε∞ = 0.272 of exact exchange, by the film's calculated ε∞, and HISS is a double range-separated hybrid. An even number of electrons was relaxed without spin, and then tested for a lower magnetic state in r²SCAN, but not in the hybrids. \"HSE06, relaxed\" is no single point, but has each structure converged again in HSE06. At each charge DFT relaxed starting structures about the site. Where a first round of those gave a form of the wanted sort, with an even number of electrons, a learned potential proposed more. The lowest form of that sort was taken, which needn't be the lowest in the cell. Where hops were searched, it then settled, step by step, into any lower minimum that it reaches with its charge kept, either over less than 0.2 eV or, if that minimum is no hop away, by a way no higher than its lowest hop. The film wasn't annealed about it. At −1 it's the ion N³⁻ at the chosen O's site, or within 2.5 Å of it. At 0 that N has one hole, and at +1 it's bonded to a neighbouring O, wherever the two then lie. A lone N with two holes, or one that is bonded to several O, wasn't searched. A single hole counts as trapped if two atoms have at least 0.45 of its spin in r²SCAN, by Hirshfeld's moments. r²SCAN tends to spread a hole, and to distort the film too little about it. It may find none where a hybrid would, and the hybrids' single points may bind one too weakly. That, or a missed form, would make the correlation energy U too low. A formation energy has the Fermi level at the same method's conduction edge, counts N from ½N₂ and O from ½O₂ at rest, and has Kumagai and Oba's correction for a charge's images. A level (q/q′) is the Fermi level at which those charges' lowest forms tie. Unless they say otherwise, levels are counted from the same method's conduction edge in the perfect cell, with its atoms at rest, so a positive one is in the band. The valence edge is that cell's highest filled level, and a level under it means that the holes would rather be in the band. Two charges' forms may lie at different places, and what is calculated from both then includes the energy of that move. The edges are from a 2×2×2 mesh through Γ. Electrons that spread over more than a quarter of the atoms are the band's, and give no value. Atoms' charges and spins, lengths and harmonic wavenumbers are r²SCAN's, the last with all but the defect's own atoms held. A free energy adds the ideal gases, those atoms' modes and an O₂'s spin states, less the chosen O's three modes for each O of the film that those atoms include or replace, and no other change in the film's vibrations or edges. To see whether the glass itself had relaxed, each of r²SCAN's forms was undone and relaxed, which can miss a gain. A form one hop away wasn't, and may include one. It's the end of a hop that was recorded, and others may end lower. In, Ga and Zn count as bonded to O, F or N within 2.65, 2.35 and 2.5 Å, and to Cl within 0.35 more. Two anions are bonded within 2.1 Å, or 2.3 with Cl. A metal's count of O leaves out an added O₂. Its bond to O is broken or made if it passes that length by 0.15 Å on both sides. Coordinates are in Å from the middle of the defect's anions, or from the O that has most of a lone hole, as are a form's distances to the chosen site and to other forms. The film's change leaves out any atom that is added or taken out, with its bonds.", "film's_making": "The film is modelled by 6 cubic, periodic and stoichiometric cells of 156 atoms, with no surface and no hydrogen of their own. A learned potential cooled each from a melt, at 10 K/ps from 1,900 to 700 K, at no pressure. 2 more of this film's cells were dropped for beginning to crystallise. r²SCAN relaxed the cells to zero pressure, though a cube keeps a shear stress of about 1 GPa, and aged them: it put a vacancy (neutral, and +2) or a proton at each O, or a hydride beside each metal atom, relaxed, undid that and relaxed again, and kept any form that was over 0.04 eV lower with no O–O or metal–metal bond. A wider search can still find lower ones. A sputtered or ALD film isn't made so, and its structure may differ.", "known_errors": "At 30 sites of ten such defects in three compositions, r²SCAN's search was repeated with up to twice the starts and other random shakes. Of their 55 forms, 51 kept their energy within 0.05 eV. The other four differed by 0.3 to 0.5 eV (20 to 35% of r²SCAN's mean gap), two each way, so a search can miss a lower form. In cells four times as large, relaxed again in r²SCAN at the lower cutoff and with no new search, 55 formation energies moved by 0.13 eV, and 39 levels by 0.12 (root mean squares; both about 9% of that gap). Those of charged added O, of two holes and of two trapped electrons moved by up to 0.5. At the same structures, 16 r²SCAN levels differed in VASP by 0.04 eV, and 47 formation energies by 0.08 (root mean squares; 3 and 6% of that gap). From each method's conduction edge, 27 two-electron levels of added O, and of N, F or Cl in an O's place, lay on average 0.60 eV higher in r²SCAN than in the RPA with G₀W₀'s edge, and 0.42 higher in HSE06 (20 and 14% of G₀W₀'s gap). DD-PBE0's and HISS's differed from the RPA's by 2 and 4% of it (root mean squares).", "lab_check": "No energy or level of this defect in an amorphous film was compared with a measurement, so those and their trends with composition are unchecked. In crystals, the enthalpies of making Zn₃N₂, GaN and InN from their metals' oxides and N₂, with O₂ given off, were compared with measured ones, at 298 K and with r²SCAN's harmonic modes. HSE06's were 8% too low (0.39 eV for each N; a root mean square), which misses our bar of 0.2 eV, DD-PBE0's 8%, r²SCAN's 6% and HISS's 3%. HSE06's changes between metals were off by 22% of the measured changes, within our bar of 50%. In crystalline ZnO, the (0/−1) level's depth under the conduction edge was compared with a measured optical threshold. HSE06's was 45% too shallow (0.95 eV), which misses our bar of 0.3 eV, r²SCAN's 72%, DD-PBE0's 30% and HISS's 27%, though a threshold can overstate a level's depth. There HSE06 puts most of the neutral form's hole on N, as is observed. The level's change between oxides is unchecked. HSE06's gap of amorphous InGaZnO₄ is 21% under measured ones, and DD-PBE0's and HISS's are 8 to 9% over.", "cell": {"atoms": "In12 Ga12 Zn48 O84", "side_Å": 12.46, "film's_density_g/cm³": 5.7}, "site": "cell 3, site 145 (GaZn2), an O that was chosen at random, apart from its cell's others", "that_O_in_the_perfect_film": {"its_metals_(and_how_many_O_each_has)": "Ga at 1.82 Å (4 O), Zn at 1.90 Å (4 O), Zn at 1.94 Å (4 O)", "Bader_charge_e": -1.29, "electron's_potential_energy_over_the_mean_at_O_eV": -0.02, "atoms_within_3.5_Å_of_it_xyz": "O 0.00 0.00 0.00; Ga -1.81 -0.22 -0.03; Zn 0.75 0.76 -1.57; Zn 0.62 0.94 1.58; O -2.58 1.41 -0.42; O -2.32 -1.30 -1.43; O -2.40 -0.99 1.56; O -1.06 1.96 2.09; O 0.36 -0.22 3.25; O 2.27 1.93 -1.37; O 2.12 2.04 1.47; Ga -1.78 2.77 0.58; O 1.86 -0.43 -2.79; Zn -1.20 -2.94 -1.16; Zn -1.64 -0.30 -2.95; Zn -1.65 0.24 2.99; O -0.36 1.15 -3.20"}, "cell's_gap_eV": {"r²SCAN": 1.22, "HSE06": 2.38, "DD-PBE0": 3.29, "HISS": 3.27, "HSE06, relaxed": 2.44}, "calculated_static_permittivity_in_the_correction": 12.2, "charges": [{"charge": "+1", "starting_structures": "33", "it_is": "N bonded to an O", "bonds": ["O–N at 1.543 Å"], "its_anions": [{"atom": "O", "its_metals_(and_how_many_O_each_has)": "Ga at 1.87 Å (4 O)", "Bader_charge_e": -0.88}, {"atom": "N", "its_metals_(and_how_many_O_each_has)": "Ga at 1.85 Å (3 O), Zn at 1.92 Å (3 O), Zn at 2.00 Å (3 O)", "Bader_charge_e": -0.93}], "from_the_chosen_site_Å": 1.34, "film's_change": {"furthest_move": "O by 0.96 Å", "move_over_0.5_Å": "2 O, 1 Ga and 1 Zn", "bonds_broken": "1 Zn–O", "bonds_made": "1 Ga–O and 1 Zn–O"}, "atoms_within_3.5_Å_xyz": "O -0.64 0.40 -0.16; N 0.64 -0.40 0.16; Ga -0.44 -1.89 0.38; Zn 1.73 -0.10 -1.39; Ga -0.60 1.94 0.91; Zn 1.57 0.16 1.84; O -0.02 1.20 2.50; O -1.34 -2.29 -1.18; Zn -0.70 -1.13 -2.60; O -1.48 -1.92 1.92; O 0.61 0.28 -3.02; O 0.46 3.09 -0.02; Zn -0.70 -0.53 3.17", "its_own_atoms'_wavenumbers_cm⁻¹": [770, 719, 598, 507, 252, 212], "highest_filled_Kohn–Sham_level,_where_it's_over_the_valence_edge_and_lies_at_the_defect,_from_the_conduction_edge_eV": {"HSE06, relaxed": -2.24}, "formation_energy_eV": {"r²SCAN": 5.23, "HSE06": 5.4, "DD-PBE0": 5.8, "HISS": 5.96, "HSE06, relaxed": 5.41}, "of_which_the_images'_correction_in_r²SCAN_eV": 0.09, "to_add_for_a_free_energy_eV": {"against": "1 bar of N₂ and 0.2 bar of O₂"}}, {"charge": "0", "starting_structures": "7, of which 1 shared their charge with a band, or had no bond to hold it", "its_anions": [{"atom": "N", "its_metals_(and_how_many_O_each_has)": "Ga at 1.87 Å (3 O), Zn at 1.89 Å (3 O), Zn at 1.93 Å (3 O)", "Bader_charge_e": -1.15, "spin": 0.75}], "atoms_with_at_least_0.1_of_the_hole's_spin": [{"atom": "N", "its_metals_(and_how_many_O_each_has)": "Ga at 1.87 Å (3 O), Zn at 1.89 Å (3 O), Zn at 1.93 Å (3 O)", "Bader_charge_e": -1.15, "spin": 0.75, "is_the_defect's_own_atom": true}], "from_the_chosen_site_Å": 0.07, "film's_change": {"furthest_move": "O by 0.32 Å"}, "atoms_within_3.5_Å_xyz": "N 0.00 0.00 0.00; Ga -1.84 -0.35 -0.02; Zn 0.80 0.61 -1.60; Zn 0.66 0.84 1.61; O -2.58 1.31 -0.41; O -1.04 1.89 2.10; O -2.38 -1.39 -1.44; O -2.46 -1.07 1.58; O 2.28 1.85 -1.38; Ga -1.76 2.68 0.58; O 2.13 1.99 1.49; O 0.37 -0.30 3.28; O -0.82 -3.22 0.60; Zn -1.63 -0.38 -2.94; Zn -1.64 0.17 2.97; O -0.34 1.05 -3.22; O 1.90 -0.51 -2.83; Zn -1.20 -3.02 -1.18", "formation_energy_eV": {"r²SCAN": 4.37, "HSE06": 4.51, "DD-PBE0": 4.52, "HISS": 4.56, "HSE06, relaxed": 4.51}}, {"charge": "−1", "starting_structures": "25", "it_is": "a nitride ion", "its_anions": [{"atom": "N", "its_metals_(and_how_many_O_each_has)": "Ga at 1.88 Å (3 O), Zn at 1.92 Å (3 O), Zn at 1.95 Å (3 O), Zn at 2.02 Å (3 O)", "Bader_charge_e": -1.55}], "from_the_chosen_site_Å": 0.37, "film's_change": {"furthest_move": "Zn by 1.13 Å", "move_over_0.5_Å": "1 Zn", "bonds_broken": "1 Zn–O"}, "atoms_within_3.5_Å_xyz": "N 0.00 0.00 0.00; Ga -1.87 0.17 0.11; Zn 0.77 1.00 -1.44; Zn 0.62 1.05 1.52; Zn -0.38 -1.88 -0.64; O -2.38 -0.94 -1.29; O -2.44 -0.66 1.70; O -2.64 1.79 -0.25; Zn -1.65 0.03 -2.79; O -1.01 2.25 2.17; O -0.92 -3.09 0.71; O 1.94 -0.08 -2.73; O 0.37 0.09 3.38; O 2.26 2.24 -1.25; O -0.34 1.44 -3.11; O 2.07 2.27 1.58", "its_own_atoms'_wavenumbers_cm⁻¹": [672, 565, 471], "highest_filled_Kohn–Sham_level,_where_it's_over_the_valence_edge_and_lies_at_the_defect,_from_the_conduction_edge_eV": {"r²SCAN": -0.91, "HSE06": -1.93, "DD-PBE0": -2.82, "HISS": -2.74, "HSE06, relaxed": -1.95}, "formation_energy_eV": {"r²SCAN": 4.15, "HSE06": 3.98, "DD-PBE0": 3.64, "HISS": 3.92, "HSE06, relaxed": 3.96}, "of_which_the_images'_correction_in_r²SCAN_eV": 0.11, "to_add_for_a_free_energy_eV": {"against": "1 bar of N₂ and 0.2 bar of O₂", "100 °C": -0.05}}], "between_the_charges'_forms_in_r²SCAN_Å": {"+1 and 0": 1.3, "+1 and −1": 1.6, "0 and −1": 0.4}, "levels_from_the_conduction_edge_eV": {"(+1/−1)": {"r²SCAN": -0.54, "HSE06": -0.71, "DD-PBE0": -1.08, "HISS": -1.02, "HSE06, relaxed": -0.73}, "(+1/0)": {"r²SCAN": -0.86, "HSE06": -0.89, "DD-PBE0": -1.29, "HISS": -1.4, "HSE06, relaxed": -0.91}, "(0/−1)": {"r²SCAN": -0.22, "HSE06": -0.53, "DD-PBE0": -0.88, "HISS": -0.64, "HSE06, relaxed": -0.55}}, "those_levels_over_the_valence_edge_eV": {"(+1/−1)": {"r²SCAN": 0.68, "HSE06": 1.67, "DD-PBE0": 2.21, "HISS": 2.25, "HSE06, relaxed": 1.71}, "(+1/0)": {"r²SCAN": 0.36, "HSE06": 1.5, "DD-PBE0": 2.0, "HISS": 1.88, "HSE06, relaxed": 1.53}, "(0/−1)": {"r²SCAN": 1.0, "HSE06": 1.85, "DD-PBE0": 2.41, "HISS": 2.63, "HSE06, relaxed": 1.88}}, "correlation_energy_U,_the_second_electron's_level_less_the_first's_eV": {"r²SCAN": 0.63, "HSE06": 0.36, "DD-PBE0": 0.41, "HISS": 0.75, "HSE06, relaxed": 0.35}, "stablest_of_these_charges_at_the_conduction_edge,_before_any_hop": {"r²SCAN": "−1", "HSE06": "−1", "DD-PBE0": "−1", "HISS": "−1", "HSE06, relaxed": "−1"}, "those_methods_agree_on_it": true, "formation_energy_of_this_site's_bare_vacancy,_before_any_settling_elsewhere,_by_charge_eV": {"+2": {"r²SCAN": 3.9, "HSE06": 4.26, "DD-PBE0": 5.06, "HISS": 5.24, "HSE06, relaxed": 4.32}, "0": {"r²SCAN": 3.75, "HSE06": 3.62, "DD-PBE0": 3.69, "HISS": 4.15, "HSE06, relaxed": 3.61}}, "energy_of_filling_it_from_½N₂,_with_electrons_at_the_conduction_edge_eV": {"from charge 0 to −1": {"r²SCAN": 0.4, "HSE06": 0.37, "DD-PBE0": -0.05, "HISS": -0.23, "HSE06, relaxed": 0.35}, "from charge +2 to −1": {"r²SCAN": 0.25, "HSE06": -0.27, "DD-PBE0": -1.42, "HISS": -1.32, "HSE06, relaxed": -0.36}}, "note_on_the_runs": "A run of rough relaxations has up to four, with the time of all and the steps of the longest.", "run_times": ["rough r²SCAN relaxations of a search, in our DFT code, 32 runs (156 atoms): 74 to 1,710 s each on 4 vCPUs (AMD EPYC, Intel Xeon).", "relaxations with a learned potential, and not DFT, 2 runs (156 atoms): 3 to 6 s each on one shared H100.", "r²SCAN relaxation and single point, in our DFT code, 3 runs (156 atoms): 231 to 577 s each on 8 vCPUs (Intel Xeon).", "single points in HSE06, DD-PBE0, HISS, with the search for lower states, in our DFT code, 3 runs (156 atoms): 45 to 80 s each on one H100.", "HSE06 relaxation and single point, in our DFT code, 3 runs (156 atoms): 22 to 69 s each on one H100.", "r²SCAN force constants by finite differences, in our DFT code, 3 runs (156 atoms): 233 to 812 s each on 8 vCPUs (AMD EPYC, Intel Xeon).", "the molecule N₂ in each method, with its modes, in our DFT code (2 atoms): 216 s on 8 vCPUs (Intel Xeon).", "the molecule O₂ in each method, in our DFT code (2 atoms): 50 s on one H200.", "rough r²SCAN relaxations of a search, in our DFT code (156 atoms): 44 s on 8 vCPUs (AMD EPYC).", "r²SCAN relaxation and single point, in our DFT code (156 atoms): 13 s on one H200.", "single points in HSE06, DD-PBE0, HISS, with the search for lower states, in our DFT code (156 atoms): 42 s on one H200.", "HSE06 relaxation and single point, in our DFT code (156 atoms): 19 s on one H200.", "single points in r²SCAN, HSE06, DD-PBE0, HISS, with the search for lower states, in our DFT code (156 atoms): 111 s on one H200.", "single points in HSE06, with the search for lower states, in our DFT code (156 atoms): 31 s on one H200."]}